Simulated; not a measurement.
{"formula": "Ba4BiAsO", "space_group": "I4mm", "property": "piezoelectric response", "method": {"name": "r²SCAN+rVV10, from the Berry phases and stresses of strained cells, the Born charges and the vibrations at Γ, at 0 K, with the response to a field in r²SCAN", "program": "dft", "known_error": "In our tests of r²SCAN on three crystals like wurtzite, d₃₃ was 2 to 20% from the measured one, and a soft crystal's coefficients, or those whose electrons' and atoms' parts largely cancel, can be much further off."}, "notes": ["The coefficients are the independent ones of one domain, in Voigt's notation, with x along a and y in the plane of a and b. e is for a held strain, and d for a free crystal. Both change sign in the inverted crystal.", "The remaining notes are on the crystal's structure and ground state.", "The ground state's two gaps alone don't show whether spin–orbit coupling has inverted the bands.", "Without spin–orbit coupling, the gap in r²SCAN+rVV10 of a compound of Pb, Bi or Po can be far wider than the real one, as it is in PbTe and Bi₂Te₃.", "With spin–orbit coupling a gap in r²SCAN+rVV10 is usually too narrow, unless the bands are inverted, so it needn't be nearer the real one than the gap without."], "caution": "Some of these results are doubtful; see the notes after them.", "values": {"largest_longitudinal_e_C_per_m2": 0.31, "largest_longitudinal_d_pC_per_N": 6.1, "largest_shear_d_pC_per_N": 5.7, "size_of_hydrostatic_d_pC_per_N": 2.4, "largest_longitudinal_g_mV_m_per_N": 42.0, "largest_thickness_coupling_k2_percent": 1.0, "largest_shear_thickness_coupling_k2_percent": 0.4, "largest_clamped_film_e31f_C_per_m2": 0.14, "largest_harvesting_figure_GPa": 0.14, "e_C_per_m2": {"e15": 0.08, "e31": -0.04, "e33": 0.31}, "d_pC_per_N": {"d15": 4.7, "d31": -1.9, "d33": 6.1}, "elastic_constants_GPa": {"C11": 65.8, "C12": 27.1, "C13": 22.0, "C33": 63.9, "C44": 17.3, "C66": 24.8}}, "structure": {"cell": {"a": 5.169, "c": 18.385}, "sites": [["Ba", "2a", 0, 0, 0], ["Ba", "2a", 0, 0, 0.3566], ["Ba", "4b", 0, 0.5, 0.1608], ["Bi", "2a", 0, 0, 0.8048], ["As", "2a", 0, 0, 0.5341], ["O", "2a", 0, 0, 0.1395]], "relaxed_in": "r²SCAN+rVV10", "starting_structure": "a calculated one, made by putting other elements into a structure from the Materials Project or the Crystallography Open Database and relaxing it with the learned potential PET-OMat"}, "ground_state": {"method": "r²SCAN+rVV10", "program": "dft", "energy_above_hull_meV_per_atom": 0, "magnetic_order": "none"}, "notes_on_the_results": {"notes": ["The longitudinal e is largest in size along c, at +0.31 C/m². Of that, −0.24 comes from the electrons with the atoms held, and +0.55 from the atoms' shifts, to which the vibration at 268 cm⁻¹ (94% O, by kinetic energy) gives +0.32.", "A plate's most nearly longitudinal thickness vibration has a coupling k² of up to 1.0%, with the plate's normal along c. Along it, the static permittivity with the cell held is 16.2, and the stiffness against stretching is 64 GPa. A shear thickness vibration's k² is up to 0.4%, with the normal along (x, y, z) = (0.48, 0.48, 0.73). Its motion is along (x, y, z) = (−0.50, −0.50, 0.70), with an e of 0.13 C/m² in size and a stiffness at zero field of 22.7 GPa. The static permittivity along that normal is 22.9.", "In a film that its substrate holds in the plane, the transverse coefficient e₃₁,f, which is the charge on its faces for a stretch in the plane, is up to 0.14 C/m² in size, with the film's normal along c. With that normal, e₃₁,f is −0.14 C/m² for any stretch in the plane. Of the −0.14, +0.19 comes from the electrons with the atoms held, and −0.33 from the atoms' shifts, to which the vibration at 268 cm⁻¹ (94% O, by kinetic energy) gives −0.20. The harvesting figure e₃₁,f²/ε is up to 0.14 GPa, with the normal along c, where the film's relative permittivity is 16.3.", "In size, the largest longitudinal d is 6.1 pC/N, along c. The largest voltage coefficient g of a plate with electrodes on its faces, which is d over the free crystal's permittivity, both along its normal, is 42.0 mV m/N, along c. The largest shear coefficient of any cut is 5.7 pC/N in size, with the field along any direction 49° from c, and the shear in a plane that contains the field. The hydrostatic coefficient, which is the polarisation that an equal pressure on all sides gives, is 2.4 pC/N in size. For a field along the polar axis, in whichever sense gives the larger result, the least of the three principal strain coefficients is −1.9 pC/N.", "Spin–orbit coupling may invert the bands, and these values, which leave it out, could then be far off."]}, "run_times": {"this_property": ["r²SCAN+rVV10 finite-difference Γ-point phonons with their ground state (7 atoms, 100 k-points): 31 s on 16 vCPUs (AMD EPYC 9R45).", "r²SCAN DFPT permittivity and Born charges with their ground state (7 atoms, 100 k-points, 600-point k-mesh for the density and further k-points of its own for the field's response): 81 s on 16 vCPUs (Intel Xeon Platinum 8175M).", "r²SCAN+rVV10 single point with Berry-phase polarisation, 5 runs (7 atoms, 9×9×9 k-mesh): 75 s to 7.3 min each on 4 vCPUs (Intel Xeon), summing to 19 min.", "Together these used 1.8 vCPU-hours."]}}